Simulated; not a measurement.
{"material": "amorphous Ge₁₉Sn₅Se₇₆", "family": "selector and phase-change alloys", "design": {"base": "Se", "second": "Sn", "second_percent": 5, "third": "Ge", "third_percent": 19, "fourth": null, "fourth_percent": 0}, "nominal_atomic_percent": {"Ge": 19.0, "Se": 76.0, "Sn": 5.0}, "method": "One cell of this glass, which learned potentials quenched from the melt and DFT then relaxed. One cell's values scatter about the glass's. The melts were cooled under a load, which was chosen to bring six trial glasses near their measured densities. So fast a quench leaves more disorder than a real glass has, and the composition may really crystallise or unmix. VASP then calculated the cells in r²SCAN+rVV10 at one k-point, without spin. A learned potential proposes how the ions follow a strain or a field, and directions in which it slides are pinned. That can leave one cell's modulus a fifth too high. The moduli are Voigt's averages, an upper bound. Neighbours are counted within 0.4 Å of the sum of their covalent radii but not across four-membered rings, and their means are over the atoms. The mean bond length averages each kind of bond's median. The formation energy is from the elements' crystals and molecules, with no correction. The electrons' responses are plain r²SCAN's. The spectrum is of independent electrons on a finer mesh, with the empty bands raised by HSE06's shift. Tauc's line is fitted where α is 100,000 to 400,000 per cm. The index is at 1550 nm, from that spectrum alone. The index leaves out the defects' absorption, below the Tauc gap or under 0.25 eV in r²SCAN. A nearly gapless cell's index can be a fifth from the others'.", "check_against_measurements": {"summary": "Against measurements on chalcogenide films and glasses, this method's mean error, and its root-mean-square error in a change, were: density 3% low and 4% (32 cases, and 1 with no value); Young's modulus 14% low and 20% (32 cases); index 7% high and 11% (18 cases); dielectric constant κ 4% high and 24% (8 cases, and 2 with no value); Tauc gap 22% low and 29% (27 cases). Over amorphous materials of all sorts, they were 1% high and 2% for 50 bond lengths, and 1% high and 13% for 53 coordination numbers. Between like materials the Tauc gap did no better than predicting no change. There were too few cases to judge dielectric constant κ. No formation energy or thermal conductivity was compared.", "properties": {"density": {"bar": "met", "least_change_taken_as_resolved": "10%"}, "Young's modulus": {"bar": "missed, with an error in a change of 20%, against a bar of 13% and 44% for predicting no change", "least_change_taken_as_resolved": "22%"}, "refractive index": {"bar": "missed, with an error in a change of 11%, against a bar of 3.5% and 22% for predicting no change", "least_change_taken_as_resolved": "13%"}, "mean bond length": {"bar": "missed, with an error in a change of 2.7% among films, against a bar of 2% and 22% for predicting no change", "least_change_taken_as_resolved": "4%"}, "mean coordination number": {"bar": "missed, with an error in a change of 13% (15% among films), against a bar of 10% and 69% for predicting no change", "least_change_taken_as_resolved": "17%"}}, "failed": {"Tauc gap, between like materials": "an error in a change of 29%, against a bar of 9% and 24% for predicting no change"}}, "atoms_in_the_cell": {"Ge": 19, "Se": 76, "Sn": 5}, "density_g_per_cm3": 4.399, "youngs_modulus_gpa": 16.019, "mean_coordination": 2.5, "mean_bond_length_angstrom": 2.411, "formation_energy_ev_per_atom": -0.137, "static_dielectric_constant": 9.511, "refractive_index": 2.594, "tauc_gap_ev": 1.601, "bulk_modulus_gpa": 12.434, "shear_modulus_gpa": 6.232, "electronic_dielectric_constant": 6.861, "hse06_gap_between_levels_at_gamma_ev": 0.883, "failures": [], "structure_from_the_learned_potential": {"cubic_cell_side_angstrom": 14.477, "positions_angstrom": {"Ge": [[9.848, 9.927, 1.644], [11.624, 7.175, 5.775], [1.58, 5.528, 7.028], [1.429, 9.093, 5.871], [1.683, 5.627, 1.587], [3.148, 8.648, 2.875], [2.159, 14.378, 13.054], [3.299, 0.376, 5.429], [3.21, 11.722, 12.391], [5.79, 14.147, 13.136], [12.731, 4.326, 6.469], [6.513, 8.841, 1.579], [5.503, 13.996, 7.272], [9.642, 6.614, 10.499], [6.321, 5.0, 11.588], [0.476, 14.014, 3.594], [7.964, 14.067, 9.925], [0.676, 3.043, 11.543], [3.157, 5.074, 9.671]], "Se": [[12.673, 6.356, 7.76], [0.222, 1.218, 13.04], [11.504, 8.692, 12.805], [8.311, 4.763, 4.624], [4.943, 8.791, 5.994], [6.828, 11.04, 8.315], [12.658, 8.953, 4.538], [6.675, 6.538, 1.046], [7.46, 5.052, 8.251], [3.837, 4.861, 7.388], [8.038, 11.713, 10.219], [2.433, 14.43, 2.307], [13.44, 2.63, 9.911], [4.017, 0.989, 14.019], [13.412, 1.402, 3.35], [7.58, 14.475, 0.134], [8.012, 10.006, 0.147], [2.727, 9.552, 11.551], [13.746, 10.087, 6.283], [5.668, 3.839, 13.534], [13.224, 12.601, 12.196], [11.043, 4.974, 14.218], [1.251, 13.698, 5.817], [0.887, 6.852, 5.199], [11.635, 5.174, 4.515], [11.363, 3.015, 13.008], [9.357, 7.771, 6.246], [6.88, 2.011, 2.491], [4.805, 12.134, 8.59], [11.289, 2.546, 7.292], [10.693, 7.709, 2.043], [10.165, 0.306, 10.482], [1.119, 7.916, 1.889], [9.699, 4.902, 8.871], [5.209, 13.515, 4.972], [0.453, 11.364, 8.845], [4.393, 9.752, 1.172], [3.915, 1.25, 7.538], [6.168, 0.699, 11.02], [2.288, 5.025, 13.841], [2.361, 10.455, 4.159], [8.602, 8.562, 9.7], [13.512, 9.562, 9.398], [6.565, 3.495, 9.746], [10.03, 12.793, 14.346], [0.153, 0.908, 8.879], [7.43, 8.946, 3.761], [4.333, 7.064, 4.232], [11.88, 6.865, 11.268], [8.13, 6.373, 12.324], [14.078, 4.779, 2.301], [9.623, 11.325, 3.534], [11.048, 13.326, 8.763], [13.888, 12.042, 2.831], [14.246, 2.589, 1.475], [3.709, 5.089, 2.497], [9.91, 9.328, 7.924], [9.203, 2.667, 12.193], [1.071, 6.152, 9.278], [5.502, 11.797, 12.97], [0.264, 5.11, 12.625], [2.682, 13.511, 10.919], [2.891, 2.918, 10.697], [2.909, 1.858, 3.62], [11.537, 10.954, 0.281], [6.315, 3.759, 3.924], [4.556, 6.491, 10.967], [7.733, 0.221, 7.652], [3.158, 8.796, 7.502], [11.164, 0.02, 1.023], [1.807, 12.333, 14.226], [11.761, 14.04, 5.457], [1.044, 8.979, 13.062], [0.474, 3.531, 6.288], [9.732, 4.023, 1.422], [10.452, 1.558, 5.378]], "Sn": [[7.81, 2.71, 0.056], [8.453, 6.666, 2.849], [13.478, 10.067, 11.89], [11.521, 13.014, 3.093], [13.413, 13.262, 9.731]]}}, "structure_relaxed_by_dft": {"cubic_cell_side_angstrom": 14.439, "positions_angstrom": {"Ge": [[9.895, 9.876, 1.533], [11.539, 7.076, 5.714], [1.58, 5.621, 7.163], [1.377, 9.259, 6.023], [1.801, 5.839, 1.886], [3.278, 9.058, 2.93], [2.313, 14.186, 13.014], [3.227, 0.565, 5.36], [3.06, 11.462, 12.169], [5.943, 13.541, 13.018], [12.737, 4.259, 6.379], [6.47, 9.042, 1.416], [5.448, 14.02, 7.225], [9.59, 6.422, 10.372], [6.307, 4.912, 11.631], [0.357, 14.235, 3.459], [8.145, 13.978, 9.771], [0.833, 3.077, 11.826], [3.158, 5.104, 9.829]], "Se": [[12.565, 6.271, 7.714], [0.446, 1.158, 13.216], [11.317, 8.388, 12.799], [7.637, 4.837, 4.553], [4.881, 8.743, 6.304], [6.924, 11.051, 8.139], [12.538, 8.972, 4.583], [6.259, 6.698, 1.003], [7.329, 4.882, 8.257], [3.837, 4.935, 7.545], [8.233, 11.627, 10.031], [2.387, 0.037, 2.24], [13.487, 2.741, 10.221], [4.323, 0.539, 13.992], [13.22, 1.519, 2.886], [7.435, 13.424, 0.435], [8.138, 9.798, 14.355], [2.344, 9.299, 11.453], [13.597, 10.177, 6.292], [5.734, 3.702, 13.593], [12.64, 12.559, 12.202], [11.067, 5.188, 14.364], [1.071, 14.086, 5.735], [1.011, 7.016, 5.318], [11.537, 5.047, 4.472], [11.534, 3.119, 13.413], [9.24, 7.598, 6.112], [7.269, 1.632, 2.259], [4.891, 12.123, 8.551], [11.594, 2.288, 7.139], [10.467, 7.651, 2.219], [10.342, 0.407, 10.048], [1.3, 8.145, 2.045], [9.597, 4.671, 8.771], [5.088, 13.574, 4.917], [0.392, 11.284, 9.022], [4.417, 10.191, 1.167], [3.852, 1.317, 7.529], [6.622, 0.57, 11.282], [2.642, 5.15, 14.183], [2.519, 10.674, 4.455], [8.446, 8.337, 9.614], [13.272, 9.541, 9.431], [6.396, 3.38, 9.797], [9.501, 13.07, 13.76], [0.208, 0.966, 9.251], [7.194, 9.036, 3.678], [4.707, 7.273, 4.043], [11.818, 6.75, 11.127], [8.206, 6.156, 12.314], [14.112, 5.029, 2.405], [9.508, 11.443, 3.247], [11.236, 13.401, 8.371], [13.979, 12.126, 2.8], [14.292, 2.97, 1.279], [3.429, 5.293, 3.589], [9.715, 9.152, 7.825], [9.469, 2.462, 12.437], [1.051, 6.16, 9.439], [5.406, 11.274, 12.498], [0.62, 5.203, 12.949], [2.704, 13.409, 10.81], [2.986, 2.922, 10.835], [2.995, 1.979, 3.431], [11.927, 10.569, 0.63], [6.215, 3.494, 3.246], [4.598, 6.497, 11.122], [7.679, 0.292, 7.568], [3.096, 8.718, 7.704], [10.881, 0.09, 0.514], [1.757, 12.119, 14.057], [11.796, 14.095, 4.74], [0.721, 8.997, 13.084], [0.59, 3.62, 6.342], [9.611, 4.294, 1.567], [10.428, 1.535, 5.274]], "Sn": [[7.988, 2.874, 0.073], [8.158, 6.652, 2.758], [13.072, 10.039, 11.932], [11.526, 12.768, 2.314], [13.333, 13.223, 9.821]]}}, "run_times": ["melt and quench on a learned NEP in LAMMPS, and an anneal on PET-MAD-S 1.6, 6 runs (100 atoms): 682 to 1,176 s each on 4 vCPUs (AMD EPYC, Intel Xeon).", "r²SCAN+rVV10 relaxation in VASP, 6 runs (100 atoms): 448 to 1,240 s each on 16 vCPUs (AMD EPYC, Intel Xeon).", "r²SCAN response to a field in VASP, 4 runs (100 atoms): 1,465 to 3,183 s each on 16 vCPUs (AMD EPYC, Intel Xeon).", "r²SCAN+rVV10 force constants in VASP, 4 runs (100 atoms): 449 to 783 s each on 16 vCPUs (AMD EPYC, Intel Xeon).", "r²SCAN+rVV10 elastic constants in VASP, 6 runs (100 atoms): 607 to 1,393 s each on 16 vCPUs (AMD EPYC, Intel Xeon).", "HSE06 levels in VASP, 4 runs (100 atoms): 159 to 541 s each on 16 vCPUs (AMD EPYC).", "r²SCAN optical spectrum in VASP, 4 runs (100 atoms): 421 to 1,319 s each on 16 vCPUs (AMD EPYC)."]}